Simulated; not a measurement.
{"formula": "Sc2Zn6Sn3", "space_group": "P-62m", "property": "optical response and colour of a metal", "method": {"name": "r²SCAN", "program": "dft", "known_error": "In our tests on 21 metals, its reflectance near 633 nm missed the measured one by 4 percentage points in the median, but by 19 to 28 in copper, TiN and AuAl₂, and in an earlier test by 38 in VN."}, "notes": ["The spectrum is that of independent particles, without local fields or spin–orbit coupling. The free electrons' damping isn't calculated, but taken as 0.1 eV. The transitions between bands are smeared by 0.1 eV, and their lifetimes, which would smooth peaks and dips, are left out.", "A reflectance is a flat surface's at normal incidence, and the colour is that of its mirror reflection in daylight. They and ε are means over polarisations. The film is free-standing and has that mean ε, and the sunlight is AM1.5G. The sphere is far smaller than the wavelength, and a value for a range is a mean over photon energy.", "The lowest plasmon is taken as the first energy at which ε₁ rises through zero with an ε₂ under 2, or under 5 if that zero is sharp. The strongest peak of energy loss can lie far higher. Over 8 eV ε₁ often grazes zero, so the plasmon can be many eV wide, and another zero could have counted. Its energy hasn't been tested against measurement.", "The remaining notes are on the crystal's structure and ground state.", "r²SCAN puts grey tin, the reference for Sn, about 0.1 eV per atom too far below white tin, the metal (against the real difference in Mehl et al., arXiv:2010.07168). So a metal's formation energy can be about 0.1 eV too high for each Sn atom, as our fit to measured intermetallics also finds, with a wide scatter. That changes its energy above the hull only where elemental Sn is a competing phase."], "structure": {"cell": {"a": 7.796, "c": 4.049}, "sites": [["Sc", "2c", "1/3", "2/3", 0], ["Zn", "3f", 0.1862, 0, 0], ["Zn", "3g", 0.7442, 0, 0.5], ["Sn", "3g", 0.4076, 0, 0.5]], "relaxed_in": "r²SCAN", "starting_structure": "a guess, made by putting other elements into a known structure and scaling its cell"}, "values": {"unscreened_plasma_energy_of_free_electrons_eV": 2.63, "polarisation_of_plasmon_and_onset": "none, as they are those of the mean ε", "lowest_plasmon_eV": 13.71, "interband_onset_eV": null, "reflectance_percent": {"450 nm": 65, "550 nm": 65, "633 nm": 66, "650 nm": 67}, "permittivity_at_633_nm": {"ε1": -4.5, "ε2": 42}, "interband_ε2": {"0.5 eV": 10, "0.75 eV": 28, "1 eV": 36, "1.25 eV": 40, "1.5 eV": 52, "2 eV": 40, "3 eV": 20, "5 eV": 6.6}, "plasmonic_quality_−ε1/ε2_at_633_nm": 0.11, "colour_CIELAB": {"L*": 84, "a*": 1, "b*": 0, "C*": 1}, "sunlight_absorbed_by_an_opaque_piece_percent": 37, "daylight_through_a_10_nm_film_percent": 11, "width_of_hyperbolic_range_eV": 0.0, "absorption_of_a_small_sphere_in_water_um2_per_um3": {"400 to 700 nm": 9.2, "700 to 1350 nm": 2.1}, "mean_interband_ε2_from_800_to_2500_nm": 36}, "ground_state": {"method": "r²SCAN", "program": "dft", "energy_above_hull_meV_per_atom": 145, "magnetic_order": "none"}, "notes_on_the_results": {"notes": ["The free electrons' plasma energy is 2.63 eV (2.6 across c and 2.7 along c). The mean ε₁ first rises through zero at 0.36 eV, but with an ε₂ of 19 that is too damped to count as a plasmon. The lowest zero that is sharp, or has little loss, is the plasmon at 13.71 eV.", "Up to 8 eV, the mean ε₂ of the transitions between bands has a local peak of 52 at 1.7 eV. It is already over 1 at 0.3 eV, the lowest energy that is looked at, so no onset is given. A clear window, in which it stays under 1 just above the plasmon, is looked for only where the plasmon lies under 5 eV.", "At 633 nm, depending on the polarisation, it reflects 68% across c and 63% along c, a contrast of 5 points.", "The absorption of a small sphere of it in water has no strong, clear peak between 0.5 and 5 eV, but rises to 55 μm² per μm³ by 5 eV. The sphere's plasmon needs ε₁ near −3.5 and a small ε₂.", "From 1.58 eV to 1.86 eV, ε₁ is negative for one polarisation and positive for another. But to count as hyperbolic it has to be larger in size than ε₂ in both, and no such range is 0.05 eV wide. Within that stretch it comes nearest at 1.76 eV, where ε is 14 + 60i across c and −9.3 + 41i along c."]}, "run_times": {"this_property": ["r²SCAN single point with independent-particle optics (11 atoms, 396 k-points, 141 bands, k·p interpolation between the k-points): 1.8 min on 4 vCPUs (AMD EPYC)."]}}